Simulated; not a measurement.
{"formula": "Sr2Ir4SnGe3", "space_group": "P-4m2", "property": "Bader charges", "method": {"name": "r²SCAN, with Bader's analysis of the density", "program": "our DFT code", "known_error": "In our tests on over 100 crystals, our DFT code's and VASP's mean charges of an element differed by 0.01 e in the median, and by about 0.3 e at most, in perchlorates, where our DFT code's match a calculation with all the electrons."}, "notes": ["Sites are numbered by element in the order of the structure's list, and are given only where an element's atoms differ by 0.05 e or more.", "A Bader charge is not an oxidation state: in a salt it's usually smaller, and in an alloy it also counts how the atoms share the space.", "Our own script averages the atoms' charges, and gives any maximum of the density on a bond between two like atoms of a non-metal or metalloid to those atoms.", "Electrons between the atoms, as in an electride, count as an atom's unless the density has a maximum there.", "The values leave out spin–orbit coupling."], "values": {"mean_charges_e": {"Sr": 1.42, "Ir": -1.08, "Sn": 0.69, "Ge": 0.27}, "charges_of_unlike_sites_e": {"Ir1": -0.83, "Ir2": -0.84, "Ir3": -1.33}, "mean_basin_volumes_Å3": {"Sr": 17.1, "Ir": 23.8, "Sn": 18.0, "Ge": 16.0}}, "structure": {"cell": {"a": 4.317, "c": 10.49}, "sites": [["Sr", "2g", 0, 0.5, 0.243], ["Ir", "1a", 0, 0, 0], ["Ir", "1b", 0.5, 0.5, 0], ["Ir", "2g", 0, 0.5, 0.6379], ["Sn", "1c", 0.5, 0.5, 0.5], ["Ge", "1d", 0, 0, 0.5], ["Ge", "2g", 0, 0.5, 0.8777]], "relaxed_in": "r²SCAN", "starting_structure": "a calculated one from the Alexandria database"}, "ground_state": {"method": "r²SCAN", "program": "our DFT code", "energy_above_hull_meV_per_atom": 58, "magnetic_order": "none"}, "run_times": {"this_property": ["Our DFT code, r²SCAN single point with Bader charges (10 atoms, 432 k-points): 52 s on 4 vCPUs (AMD EPYC)."]}}